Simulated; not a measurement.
{"formula": "TiIrIn", "space_group": "C2/m", "property": "relaxed structure and formation energy", "method": {"name": "r²SCAN", "program": "dft", "known_error": "On alloys and other crystals with few anions or none in our tests, it missed measured formation enthalpies by 0.05 eV per atom and volumes by 1.5% on average. Its competing phases and elements may have used any of our builds. Put on one zero, their energies agreed within 0.13 meV per atom in nine of ten, but about one magnetic run in fifty ended in another state."}, "notes": ["A learned potential took the relaxation's first steps, and DFT finished it. No distortion of lower symmetry was looked for, except any that an order of spins or orbitals brings, so the crystal may be unstable against one.", "The values with spin–orbit coupling rest on a further run, with no atom moved. All the others leave it out.", "The hull is built from a list of measured and predicted phases of these elements, in the same method. Most of those were relaxed by a learned potential and then loosely by DFT, which in a few left the potential's cell as it was.", "In our tests the cohesive energies of 22 transition metals missed by 0.4 eV per atom on average, and a compound carries its elements' errors in proportion.", "The states at the Fermi level are averaged over about 0.1 eV.", "The formation energy is relative to ω-Ti (lower in r²SCAN than its usual form), fcc Ir and tetragonal In.", "Our list of phases has no other structure of this formula, so none was compared."], "caution": "Some of these results are doubtful; see the notes after them.", "values": {"formation_energy_eV_per_atom": -0.585, "energy_above_hull_meV_per_atom": 79, "cohesive_energy_eV_per_atom": 5.32, "band_gap_eV": 0.0, "states_at_fermi_level_per_eV_per_atom": 0.58, "unenhanced_sommerfeld_coefficient_mJ_per_K2_per_mol_of_atoms": 1.38, "density_g_per_cm3": 10.44, "volume_Å3_per_atom": 18.82, "magnetic_order": "none", "formation_energy_with_spin_orbit_eV_per_atom": -0.579, "band_gap_with_spin_orbit_eV": 0.0, "states_at_fermi_level_with_spin_orbit_per_eV_per_atom": 0.56, "dimensions_of_bonding": 3, "is_polar": false, "nearest_neighbours_Å": {"Ti–Ir": 2.49, "Ir–In": 2.76}, "neighbours": {"Ti": "4 Ir (2 at 2.49 and 2 at 2.57 Å), 4 Ti (1 at 2.92, 2 at 2.96 and 1 at 2.99 Å) and 4 In (2 at 3.09 and 2 at 3.16 Å) [distorted cuboctahedron]", "Ir": "4 Ti (2 at 2.49 and 2 at 2.57 Å) and 5 In at 2.76 to 3.13 Å", "In": "5 Ir at 2.76 to 3.13 Å, 4 Ti (2 at 3.09 and 2 at 3.16 Å) and 3 In (1 at 3.12 and 2 at 3.50 Å)"}, "lowest_mixture_of_other_formulas": [{"formula": "Ti3Ir2In3", "space_group": "P-62m", "share_of_atoms": 0.533, "formation_energy_eV_per_atom": -0.617, "structure_is_by_analogy": true}, {"formula": "Ti2Ir3In2", "space_group": "R-3m", "share_of_atoms": 0.467, "formation_energy_eV_per_atom": -0.716, "structure_is_by_analogy": true}], "energy_above_that_mixture_meV_per_atom": 79}, "structure": {"cell": {"a": 5.911, "b": 5.91, "c": 6.495, "beta": 95.44}, "sites": [["Ti", "4g", 0, 0.247, 0], ["Ir", "4i", 0.2646, 0, 0.2205], ["In", "4i", 0.2281, 0, 0.6414]], "relaxed_in": "r²SCAN", "before_relaxation": {"source": "a calculated one from the Alexandria database", "space_group": "C2/m", "cell": {"a": 5.917, "b": 5.939, "c": 6.567, "beta": 93.68}, "sites": [["Ti", "4g", 0, 0.2486, 0], ["Ir", "4i", 0.2593, 0, 0.2194], ["In", "4i", 0.2343, 0, 0.6415]]}}, "notes_on_the_results": {"notes": ["In a separate calculation of its elastic constants at 0 K, a strain lowered the structure's energy, so it came out mechanically unstable. These values are for it undistorted.", "No lower state came from starting with parallel or opposed spins."]}, "run_times": {"relaxation_and_ground_state": ["The learned potential PET-MAD, first guess at the structure, which DFT may not use (6 atoms): 14 s on 4 vCPUs (AMD EPYC).", "r²SCAN single point, 8 runs (6 atoms): from 9 s (96 k-points, spin-polarised) to 47 s (810 k-points) on 4 vCPUs, summing to 2.9 min.", "r²SCAN single point, 4 runs (12 atoms, 144 k-points, spin-polarised, light settings): 8 to 11 s each on 16 vCPUs (AMD EPYC), summing to 38 s.", "r²SCAN relaxation (6 atoms, 324 k-points, 7 steps): 7 s on 16 vCPUs (AMD EPYC).", "r²SCAN single point with band energies (6 atoms, 432 k-points, bands at 501 k-points): 8 s on 16 vCPUs (AMD EPYC).", "r²SCAN single point with density of states (6 atoms, 196 k-points, 1,568-point k-mesh for the density of states): 6 s on 16 vCPUs (AMD EPYC).", "r²SCAN+SOC single point with density of states (6 atoms, 196 k-points, 1,568-point k-mesh for the density of states): 21 s on 16 vCPUs (AMD EPYC).", "Together these used 34 vCPU-minutes."]}}